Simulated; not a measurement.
{"material": "amorphous SiO₂/largely crystalline HfO₂ with an oxide layer of 75% In and 25% Ta", "family": "dipole layers between amorphous silica and largely crystalline hafnia", "design": {"dopant": "Ta", "codopant": "In", "share": 75}, "added_cations_1e14_per_cm2": {"In": 5.44, "Ta": 1.81}, "method": "Learned potentials made this structure. NEP89 quenched the two films, and PET-MAD relaxed them, and then, with every mass set to 25 u, melted the middle of the stack at 5000 K, held it at 3200 K for 4.5 ps, cooled it to 1400 K in 9 ps and then to 100 K, and relaxed it. r²SCAN at 500 eV (PAW, Γ point, dipole correction) then relaxed it for up to 12 steps, towards 0.12 eV/Å. Atoms tagged 0 stayed where the potentials put them, and those tagged 2 moved as one body. The undoped stacks' and crystalline oxides' values were calculated beforehand in the DFT code, with the same PAW files. A threshold shift is the vacuum step of a blank, which is the same stack with a layer of HfO₂, less this stack's.", "check_against_measurements": "This method missed its check: for six elements, differences between mean shifts were 0.32 V off, where 0.25 was allowed and predicting no change gives 0.44. That supports a large change's direction, and not its size. The other quantities are unchecked. No measured shift was compared for In.", "limits": "There is no silicon channel, gate metal or fixed charge, and the layer was put at the interface by hand. The potentials have no explicit long-range electrostatics. PET-MAD's energies favour large dipoles more than r²SCAN's do, so it probably exaggerates differences between layers. The slab's free faces can set its gap. The melt's height is fixed by an assumed volume for each oxide, which the added thickness mostly repeats.", "note": "This is one small glass. Its step scatters from glass to glass by 0.6 to 1.2 V, depending on the layer, so only the mean of many is a prediction. A state's shares are as the DFT code divides it among the atoms, and another division would give other shares.", "zero_of_the_shifts": "The blank only adds HfO₂ to HfO₂, which should shift nothing, yet its vacuum step lies 0.26 ± 0.05 V from that of the stack with no layer, for an unknown cause. So the zero of these shifts is unsure by about that much, and those from the blank were mostly more negative than the measured ones. This layer's mean shift is negative from the blank and positive from the stack with no layer, so the calculation doesn't show which way it moves a threshold.", "threshold_shift_of_all_cells_V": {"mean": -0.159, "standard_error": 0.066, "cells": 127, "mean_from_the_stack_with_no_layer": 0.106}, "r2SCAN": {"vacuum_step_hafnia_less_silica_eV": -2.404, "slab_gap_eV": 2.466, "highest_filled_state_shares": {"O": 0.95, "Si": 0.03, "Hf": 0.0, "In": 0.01, "Ta": 0.0}, "lowest_empty_state_shares": {"O": 0.53, "Si": 0.01, "Hf": 0.09, "In": 0.36, "Ta": 0.01}, "threshold_shift_V": 0.816, "largest_force_left_eV_per_angstrom": 0.103, "dopants": {"In": {"effective_coordination_number": 4.12, "oxygen_bond_angstrom": 2.109, "share_of_its_oxygens_on_Si": 0.38, "share_of_its_oxygens_on_Hf": 0.62}, "Ta": {"effective_coordination_number": 4.88, "oxygen_bond_angstrom": 1.934, "share_of_its_oxygens_on_Si": 0.3, "share_of_its_oxygens_on_Hf": 0.7}}, "Si_O_Si_bridges": 39, "oxygens_on_one_Si": 18, "O_O_bonds": 0}, "structure_from_the_learned_potentials": {"cell_angstrom": [10.5, 10.5, 29.0], "elements": "O Si O O Si O O O O O O O Si Si O O Si Si O O Si O O O O O O Si Si O Si Si O Si Si Si O Si O O O Si Si O O O O O Si Si O O Si Si O O O O O O Si O O O O Si O O O O Si O O O O Hf O O Hf O O O O O O O Hf O O O O O O Hf O O O O Hf O O O Hf Hf O O Hf Hf O O O O O O O O Hf O Hf O Hf Hf O Hf O Hf O Hf O Hf Hf O Hf O O Hf O Hf Hf O O Hf O Hf O O In O O O O O O O O O Ta In In O In O In Ta In O", "tags": "1110101000100111000001001001111110110001010111110001001000010100101100101222221122111122212121221122121111222111111212221222212121112121222112111111111111111111111111", "positions_angstrom": [[4.541, 5.3, 10.082], [1.925, 8.388, 11.955], [8.996, 0.855, 11.964], [10.174, 3.996, 5.084], [5.563, 4.745, 18.027], [6.128, 1.006, 5.562], [5.621, 1.815, 9.916], [4.032, 7.667, 8.185], [0.287, 7.834, 7.4], [8.171, 8.088, 7.749], [6.508, 10.478, 11.763], [9.475, 1.37, 5.475], [5.433, 10.312, 6.456], [3.329, 4.469, 9.462], [10.152, 8.837, 9.63], [8.364, 8.852, 11.302], [9.619, 8.668, 8.15], [2.504, 10.096, 6.718], [2.319, 4.42, 5.462], [2.261, 8.677, 5.916], [0.765, 8.012, 5.855], [6.975, 6.958, 9.849], [1.303, 0.606, 6.345], [10.314, 9.224, 5.245], [5.137, 2.908, 12.254], [5.412, 8.695, 6.139], [7.575, 3.194, 5.386], [9.26, 6.121, 15.346], [5.05, 9.826, 11.443], [3.332, 2.976, 10.215], [4.623, 3.923, 13.396], [7.982, 10.458, 11.074], [10.175, 4.087, 9.681], [4.936, 7.294, 6.881], [4.473, 2.105, 10.992], [0.477, 5.144, 10.612], [6.409, 2.52, 7.688], [6.594, 1.3, 8.749], [6.242, 6.45, 7.328], [1.935, 5.252, 9.878], [8.523, 5.543, 8.308], [9.738, 8.043, 10.955], [10.264, 0.127, 6.129], [7.872, 0.672, 9.596], [5.454, 5.346, 13.201], [2.188, 9.732, 12.872], [4.793, 3.323, 14.951], [8.054, 9.442, 14.84], [9.132, 2.937, 5.792], [0.816, 5.0, 5.716], [6.099, 10.469, 7.939], [2.471, 8.387, 10.438], [6.217, 2.586, 6.063], [9.75, 4.507, 8.182], [9.403, 4.614, 16.047], [9.269, 3.171, 7.396], [0.504, 5.069, 7.314], [4.152, 6.164, 6.005], [0.719, 6.55, 5.152], [4.771, 9.403, 9.89], [3.755, 4.588, 6.235], [4.967, 8.407, 12.237], [2.544, 9.824, 8.31], [3.454, 4.271, 7.799], [9.989, 6.477, 10.617], [7.463, 6.754, 8.321], [4.044, 0.635, 11.619], [6.087, 9.931, 19.082], [3.888, 0.28, 6.315], [4.923, 3.544, 5.737], [3.44, 8.809, 9.192], [9.679, 10.195, 7.592], [4.485, 5.992, 18.191], [2.817, 2.395, 21.896], [0.091, 2.386, 22.091], [4.221, 7.636, 22.386], [2.849, 0.638, 23.847], [8.101, 0.638, 23.847], [5.186, 1.23, 18.556], [3.086, 1.7, 17.969], [0.085, 5.883, 22.095], [8.095, 4.137, 23.862], [7.854, 6.336, 14.631], [7.63, 1.618, 15.37], [3.573, 9.249, 15.17], [10.168, 9.255, 18.282], [9.468, 4.133, 22.386], [2.845, 4.135, 23.857], [0.41, 0.631, 23.906], [5.462, 8.028, 16.57], [2.808, 5.88, 21.899], [4.204, 7.446, 20.277], [8.058, 5.881, 21.901], [8.146, 5.872, 19.836], [8.068, 2.397, 21.901], [0.092, 9.381, 22.087], [6.503, 4.926, 16.686], [4.054, 0.885, 20.21], [1.559, 2.386, 23.478], [8.098, 7.634, 23.852], [3.855, 4.134, 20.286], [5.656, 7.641, 23.916], [1.775, 5.531, 13.568], [5.244, 8.113, 18.684], [1.29, 0.815, 19.971], [9.155, 4.135, 20.363], [4.221, 4.137, 22.386], [6.81, 2.389, 23.483], [5.338, 9.386, 22.094], [1.273, 8.727, 15.969], [9.011, 0.554, 20.191], [1.714, 6.275, 17.628], [1.564, 7.495, 19.951], [6.619, 4.731, 19.255], [7.109, 7.511, 19.12], [0.406, 7.634, 23.911], [3.083, 7.734, 16.402], [5.661, 0.637, 23.909], [9.473, 7.632, 22.383], [5.654, 4.137, 23.915], [8.249, 9.352, 19.385], [4.227, 0.639, 22.382], [2.846, 7.634, 23.854], [6.805, 5.886, 23.486], [5.342, 2.39, 22.093], [8.57, 2.387, 19.647], [5.334, 5.889, 22.1], [2.93, 5.833, 19.71], [2.816, 9.384, 21.898], [0.484, 4.321, 17.523], [0.203, 7.354, 18.528], [7.005, 2.123, 18.498], [1.558, 9.381, 23.478], [9.47, 7.319, 16.503], [8.068, 9.384, 21.899], [9.599, 9.298, 16.238], [0.404, 4.133, 23.912], [9.478, 0.633, 22.381], [6.808, 9.386, 23.48], [9.617, 2.835, 17.953], [9.663, 5.66, 18.488], [1.554, 5.881, 23.482], [9.326, 7.658, 20.184], [2.473, 2.342, 19.846], [0.038, 0.136, 14.921], [3.641, 6.27, 15.241], [5.819, 6.277, 15.1], [1.517, 4.089, 19.237], [5.03, 0.857, 16.596], [3.357, 8.856, 18.163], [2.046, 3.679, 16.336], [4.793, 3.345, 17.752], [8.011, 9.862, 17.419], [2.497, 7.078, 12.678], [3.034, 4.062, 13.3], [0.309, 8.388, 12.106], [1.995, 10.109, 14.68], [7.862, 3.229, 16.54], [6.421, 9.996, 15.976], [0.176, 6.176, 14.567], [2.242, 9.535, 19.857], [0.665, 4.764, 12.155], [8.725, 0.736, 13.902], [3.536, 2.547, 16.223], [5.497, 6.637, 11.23], [2.654, 1.323, 15.063]]}, "structure_after_r2SCAN": {"cell_angstrom": [10.5, 10.5, 29.0], "elements": "O Si O O Si O O O O O O O Si Si O O Si Si O O Si O O O O O O Si Si O Si Si O Si Si Si O Si O O O Si Si O O O O O Si Si O O Si Si O O O O O O Si O O O O Si O O O O Si O O O O Hf O O Hf O O O O O O O Hf O O O O O O Hf O O O O Hf O O O Hf Hf O O Hf Hf O O O O O O O O Hf O Hf O Hf Hf O Hf O Hf O Hf O Hf Hf O Hf O O Hf O Hf Hf O O Hf O Hf O O In O O O O O O O O O Ta In In O In O In Ta In O", "tags": "1110101000100111000001001001111110110001010111110001001000010100101100101222221122111122212121221122121111222111111212221222212121112121222112111111111111111111111111", "positions_angstrom": [[4.539, 5.35, 10.079], [1.979, 8.398, 11.928], [9.069, 0.912, 11.856], [10.174, 3.996, 5.084], [5.864, 4.915, 17.909], [6.128, 1.006, 5.562], [5.628, 1.822, 9.906], [4.032, 7.667, 8.185], [0.287, 7.834, 7.4], [8.171, 8.088, 7.749], [6.55, 10.508, 11.75], [9.475, 1.37, 5.475], [5.433, 10.312, 6.456], [3.341, 4.503, 9.45], [10.168, 8.817, 9.63], [8.411, 8.879, 11.338], [9.619, 8.668, 8.15], [2.504, 10.096, 6.718], [2.319, 4.42, 5.462], [2.261, 8.677, 5.916], [0.765, 8.012, 5.855], [7.002, 6.992, 9.85], [1.303, 0.606, 6.345], [10.314, 9.224, 5.245], [5.274, 2.992, 12.192], [5.412, 8.695, 6.139], [7.575, 3.194, 5.386], [9.505, 6.268, 15.313], [5.079, 9.886, 11.439], [3.357, 3.032, 10.249], [4.855, 4.032, 13.34], [8.017, 10.478, 11.054], [10.176, 4.099, 9.687], [4.936, 7.294, 6.881], [4.522, 2.169, 10.996], [0.493, 5.152, 10.597], [6.409, 2.52, 7.688], [6.594, 1.3, 8.749], [6.242, 6.45, 7.328], [1.942, 5.283, 9.865], [8.523, 5.543, 8.308], [9.771, 8.06, 10.974], [10.264, 0.127, 6.129], [7.88, 0.667, 9.573], [5.662, 5.454, 13.101], [2.294, 9.746, 12.814], [5.141, 3.46, 14.884], [8.384, 9.579, 14.752], [9.132, 2.937, 5.792], [0.816, 5.0, 5.716], [6.099, 10.469, 7.939], [2.488, 8.362, 10.41], [6.217, 2.586, 6.063], [9.75, 4.507, 8.182], [9.616, 4.761, 16.02], [9.269, 3.171, 7.396], [0.504, 5.069, 7.314], [4.152, 6.164, 6.005], [0.719, 6.55, 5.152], [4.75, 9.463, 9.896], [3.755, 4.588, 6.235], [4.998, 8.464, 12.226], [2.544, 9.824, 8.31], [3.454, 4.271, 7.799], [10.006, 6.477, 10.69], [7.463, 6.754, 8.321], [4.106, 0.717, 11.668], [6.413, 10.106, 19.001], [3.888, 0.28, 6.315], [4.923, 3.544, 5.737], [3.452, 8.819, 9.177], [9.679, 10.195, 7.592], [4.794, 6.156, 18.1], [3.13, 2.545, 21.781], [0.404, 2.537, 21.976], [4.534, 7.787, 22.271], [3.162, 0.788, 23.732], [8.414, 0.789, 23.733], [5.505, 1.407, 18.44], [3.407, 1.863, 17.864], [0.398, 6.034, 21.98], [8.408, 4.288, 23.747], [8.14, 6.492, 14.526], [7.916, 1.772, 15.244], [3.848, 9.406, 15.066], [10.473, 9.42, 18.198], [9.781, 4.284, 22.272], [3.158, 4.286, 23.742], [0.723, 0.782, 23.791], [5.779, 8.22, 16.496], [3.121, 6.031, 21.784], [4.519, 7.601, 20.17], [8.371, 6.032, 21.786], [8.459, 6.024, 19.724], [8.38, 2.548, 21.786], [0.404, 9.532, 21.972], [6.789, 5.102, 16.57], [4.38, 1.066, 20.1], [1.872, 2.536, 23.364], [8.41, 7.785, 23.737], [4.163, 4.292, 20.172], [5.969, 7.792, 23.801], [1.888, 5.512, 13.465], [5.565, 8.293, 18.584], [1.6, 0.98, 19.876], [9.456, 4.28, 20.25], [4.534, 4.288, 22.271], [7.122, 2.54, 23.368], [5.65, 9.536, 21.98], [1.552, 8.891, 15.883], [9.318, 0.704, 20.094], [2.02, 6.44, 17.528], [1.869, 7.645, 19.864], [6.931, 4.9, 19.13], [7.417, 7.68, 19.044], [0.719, 7.785, 23.796], [3.384, 7.893, 16.302], [5.974, 0.788, 23.794], [9.786, 7.783, 22.268], [5.967, 4.288, 23.8], [8.546, 9.511, 19.288], [4.54, 0.79, 22.268], [3.158, 7.785, 23.739], [7.118, 6.037, 23.372], [5.655, 2.54, 21.979], [8.929, 2.532, 19.506], [5.647, 6.04, 21.985], [3.241, 5.987, 19.59], [3.128, 9.535, 21.783], [0.792, 4.481, 17.406], [0.509, 7.516, 18.43], [7.348, 2.295, 18.364], [1.87, 9.532, 23.364], [9.726, 7.483, 16.443], [8.38, 9.535, 21.784], [9.902, 9.466, 16.156], [0.716, 4.284, 23.798], [9.791, 0.784, 22.266], [7.12, 9.537, 23.366], [9.998, 2.95, 17.848], [9.995, 5.814, 18.406], [1.866, 6.032, 23.368], [9.638, 7.808, 20.085], [2.782, 2.505, 19.729], [0.325, 0.343, 14.875], [4.017, 6.439, 15.207], [6.117, 6.439, 14.978], [1.823, 4.249, 19.125], [5.334, 1.007, 16.502], [3.667, 9.015, 18.066], [2.346, 3.834, 16.227], [5.109, 3.503, 17.652], [8.315, 10.049, 17.325], [2.583, 7.088, 12.635], [3.258, 4.135, 13.349], [0.368, 8.412, 12.109], [2.262, 10.255, 14.591], [8.102, 3.36, 16.445], [6.738, 10.159, 15.867], [0.457, 6.265, 14.601], [2.531, 9.684, 19.744], [0.731, 4.718, 12.135], [9.041, 0.873, 13.807], [3.833, 2.691, 16.104], [5.515, 6.7, 11.197], [2.955, 1.477, 14.951]]}, "run_times": ["melt and quench of 2 cells with the learned potential PET-MAD, 64 runs (166 atoms): 2,047 to 6,101 s each on 4 vCPUs (AMD EPYC, Intel Xeon).", "r²SCAN relaxation, 128 runs (166 atoms): 127 to 1,337 s each on 16 vCPUs (AMD EPYC, Intel Xeon).", "HSE06 single point, 4 runs (166 atoms): 655 to 1,292 s each on 16 vCPUs (AMD EPYC, Intel Xeon)."]}